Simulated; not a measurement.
{"formula": "RbSc(SeO3)2", "space_group": "P6_3mc", "property": "effective masses", "method": {"name": "r²SCAN without spin–orbit coupling or phonons, as the bare bands' conductivity masses, averaged over each edge's carriers at 300 K", "program": "The DFT code and BoltzTraP2 26.3.1", "known_error": "We have no test on bands as narrow as its holes', whose masses depend strongly on the functional, and whose real carriers often hop as small polarons, while in our tests the electrons' masses of 12 semiconductors were 8% off HSE06's."}, "notes": ["A carrier's mass is the harmonic mean over directions.", "The distance to the next band is the least at one k-point, among the states within 0.1 eV of the edge.", "Coordinates of k are in the reciprocal axes of the conventional cell.", "The remaining notes are on the crystal's structure and ground state.", "The gap in r²SCAN is typically 20 to 30% too narrow, by our tests."], "caution": "Some of these results are doubtful; see the notes after them.", "values": {"electron_mass_mₑ": 2.0, "electron_masses_by_direction_mₑ": {"in the ab plane": 1.4, "along c": 22}, "electron_density_of_states_mass_mₑ": 4.0, "effective_density_of_conduction_states_at_300_K_per_cm3": 2e+20, "conduction_bottom_at": "Γ", "distance_to_the_next_conduction_band_eV": 0.0, "hole_mass_mₑ": 3.3, "hole_masses_by_direction_mₑ": {"in the ab plane": 5.0, "along c": 2.0}, "hole_density_of_states_mass_mₑ": 6.2, "effective_density_of_valence_states_at_300_K_per_cm3": 3.9e+20, "valence_top_at": "near k = (0.12, 0, 0)", "distance_to_the_next_valence_band_eV": 0.05}, "structure": {"cell": {"a": 5.622, "c": 12.263}, "sites": [["Rb", "2b", "1/3", "2/3", 0], ["Sc", "2b", "1/3", "2/3", 0.3092], ["Se", "2a", 0, 0, 0.3441], ["Se", "2b", "1/3", "2/3", 0.6527], ["O", "6c", 0.1559, 0.8441, 0.4084], ["O", "6c", 0.4904, 0.5096, 0.7119]], "relaxed_in": "r²SCAN", "starting_structure": "a measured one from the Crystallography Open Database"}, "ground_state": {"method": "r²SCAN", "program": "dft", "energy_above_hull_meV_per_atom": 0, "magnetic_order": "none"}, "notes_on_the_results": {"notes": ["HSE06 puts the conduction bottom at M, so the electrons' masses may differ from these."]}, "run_times": {"this_property": ["r²SCAN single point with band energies, 2 runs (20 atoms, 32 k-points): 12 s (bands at 1 k-point) and 24 s (bands at 30 k-points) on 4 vCPUs (AMD EPYC).", "r²SCAN single point with band energies, 5 runs (20 atoms, 32 k-points): from 16 s (bands at 67 k-points) to 59 s (bands at 320 k-points) on 16 vCPUs (AMD EPYC), summing to 3.2 min.", "BoltzTraP2, band interpolation and Boltzmann transport (20 atoms, 10 bands, 312 irreducible k-points): 27 s on 4 vCPUs (AMD EPYC).", "Together these used 56 vCPU-minutes."]}}